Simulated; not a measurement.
{"series": "H, at the dangling bond that H174 leaves in a stack of Si₃N₄ on the polar faces of Al₀.₂₅Ga₀.₇₅N, and in stacks of the same bonding, by the channel's share of Al", "what_changes": "the channel's share of Al", "about": "These values are gathered from the members' own records, and the series may have further members that aren't given here. A pair of members is compared in the methods that have both. The methods disagree on it if two put it in opposite orders, each by more than any stated margin, and it's otherwise too close to tell if one is within that margin. Signs are counted likewise. A percentage is null where the mean size is within the margin. Agreement between methods doesn't show that they're right.", "quantities": [{"quantity": "the binding energy against the free atoms or radicals, in eV, with the Fermi level at mid-gap in the material that each member names", "methods_and_checks": [{"for": ["0%: a dangling bond on N, backed by three Ga, with GaN"], "about": "Plane-wave PAW DFT, with waves that fade out about a cutoff of 510 eV and end at 561, the one k-point (¼, ¼, ¼) and 0.01 eV of Gaussian smearing. The meta-GGA r²SCAN and the screened hybrid HSE06 each relaxed all the atoms, at a fixed lattice. The learned potential PET-MAD proposed the forms. Each defect is in its lowest held charge, and a group such as OH is whole unless a note says otherwise. A layer's band edges are calculated apart, in the same functional on a k-mesh, and lined up by the potential at its inner atoms. They are the bulk material's, and lack a thin layer's confinement, though a monolayer's are those of the lone sheet. A crystal's have r²SCAN's shift from spin–orbit coupling, which nothing else has, and a glass's lie in the tails of its bands. Against 10 measured activation energies of H₂'s reaction with dangling bonds and of the H's loss, with zero-point terms, HSE06 was 0.35 eV off on average (16% of their size). That missed our marks, but beat predicting no change between like cases. The others' mean misses were: HISS 0.36 eV (17%), r²SCAN 0.39 eV (18%). At the Si and Ge of a channel, its barriers counted from H₂ in the gas were on average 0.33 eV too low (21%), and its energies to free an H atom 0.48 eV too high (18%). Some of the measured barriers count from H₂ dissolved in the oxide, which could move that first error by 0.1 eV (6%) either way. Those are all in Si, SiGe, SiC or SiO₂, and no other material's, passivant's or step's energy was checked. r²SCAN's anharmonic X–H stretches were on average 2.6% from 12 measured ones, some of them on free surfaces. That failed our check, as it did no better between like cases than predicting no change. Against 10 measured levels of dangling bonds at Si and SiC under SiO₂, HSE06 was 0.58 eV off on average (28% of the gap). That failed our check, as it did no better between like cases than predicting no change. On Si its +1/0 levels were on average 0.31 eV too low (28%), and its 0/−1 levels 0.13 eV too high (12%). On SiC those of a C adatom over a second-layer C, which may not be the measured centre, were 2.01 eV too high (62%). On the hollow site, which was tried afterwards, its +1/0 level was 0.43 eV too low (13%), and its 0/−1 level 0.92 eV too high (28%). Against 46 measured levels of main-group defects in bulk crystals, placed in the middle of such stacks' channels, HSE06 gave a value for 43, and was 0.13 eV off on average (7% of the gap). That missed our marks, but beat predicting no change between like cases. Against 24 measured levels of transition metals placed likewise, HSE06 was 0.18 eV off on average (13% of the gap). That passed our check. Against 9 measured levels in insulators, which are less surely assigned, HSE06 gave a value for 7, and was 0.54 eV off on average (8% of the insulator's calculated gap), mostly too low. That missed our marks, but beat predicting no change between like cases. Against 36 measured valence offsets at insulators, HSE06 was 0.73 eV off on average (36% of their size), mostly too low. That missed our marks, but beat predicting no change between like cases. HSE06's isotropic hyperfine couplings were a median of 22% from 9 measured ones. That missed our marks, but beat predicting no change between like cases. For Si₃N₄ on the polar faces of GaN, the HSE06 barrier for holes from amorphous Si₃N₄ into GaN, at its (0001) face, is 0.10 eV (23%) over the median of 4 laboratories' measurements, which span 1.6 eV. For Si₃N₄ on the polar faces of GaN, the HSE06 barrier for holes from GaN into amorphous Si₃N₄, at its (000-1) face, is 0.51 eV (11% of the latter layer's calculated gap) under the median of 2 laboratories' measurements. At the nitride's K centre (a dangling bond on Si with three N behind it), HSE06 had the neutral's spin on that Si, as measured, at 6 of 6 sites, and the measured negative U at 2 of 6 sites (with no value at 1). The mean of its two levels was 1.22 eV too low (27% of the gap). This is no independent check. "}, {"for": ["25%: a dangling bond on N, backed by three Ga, with Al₀.₂₅Ga₀.₇₅N"], "about": "Plane-wave PAW DFT, with waves that fade out about a cutoff of 510 eV and end at 561, the one k-point (¼, ¼, ¼) and 0.01 eV of Gaussian smearing. The meta-GGA r²SCAN and the screened hybrid HSE06 each relaxed all the atoms, at a fixed lattice. The learned potential PET-MAD proposed the forms. Each defect is in its lowest held charge, and a group such as OH is whole unless a note says otherwise. A layer's band edges are calculated apart, in the same functional on a k-mesh, and lined up by the potential at its inner atoms. They are the bulk material's, and lack a thin layer's confinement, though a monolayer's are those of the lone sheet. A crystal's have r²SCAN's shift from spin–orbit coupling, which nothing else has, and a glass's lie in the tails of its bands. Against 10 measured activation energies of H₂'s reaction with dangling bonds and of the H's loss, with zero-point terms, HSE06 was 0.35 eV off on average (16% of their size). That missed our marks, but beat predicting no change between like cases. The others' mean misses were: HISS 0.36 eV (17%), r²SCAN 0.39 eV (18%). At the Si and Ge of a channel, its barriers counted from H₂ in the gas were on average 0.33 eV too low (21%), and its energies to free an H atom 0.48 eV too high (18%). Some of the measured barriers count from H₂ dissolved in the oxide, which could move that first error by 0.1 eV (6%) either way. Those are all in Si, SiGe, SiC or SiO₂, and no other material's, passivant's or step's energy was checked. r²SCAN's anharmonic X–H stretches were on average 2.6% from 12 measured ones, some of them on free surfaces. That failed our check, as it did no better between like cases than predicting no change. Against 10 measured levels of dangling bonds at Si and SiC under SiO₂, HSE06 was 0.58 eV off on average (28% of the gap). That failed our check, as it did no better between like cases than predicting no change. On Si its +1/0 levels were on average 0.31 eV too low (28%), and its 0/−1 levels 0.13 eV too high (12%). On SiC those of a C adatom over a second-layer C, which may not be the measured centre, were 2.01 eV too high (62%). On the hollow site, which was tried afterwards, its +1/0 level was 0.43 eV too low (13%), and its 0/−1 level 0.92 eV too high (28%). Against 46 measured levels of main-group defects in bulk crystals, placed in the middle of such stacks' channels, HSE06 gave a value for 43, and was 0.13 eV off on average (7% of the gap). That missed our marks, but beat predicting no change between like cases. Against 24 measured levels of transition metals placed likewise, HSE06 was 0.18 eV off on average (13% of the gap). That passed our check. Against 9 measured levels in insulators, which are less surely assigned, HSE06 gave a value for 7, and was 0.54 eV off on average (8% of the insulator's calculated gap), mostly too low. That missed our marks, but beat predicting no change between like cases. Against 36 measured valence offsets at insulators, HSE06 was 0.73 eV off on average (36% of their size), mostly too low. That missed our marks, but beat predicting no change between like cases. HSE06's isotropic hyperfine couplings were a median of 22% from 9 measured ones. That missed our marks, but beat predicting no change between like cases. For Si₃N₄ on the polar faces of Al₀.₂₅Ga₀.₇₅N, the HSE06 barrier for holes from Al₀.₂₅Ga₀.₇₅N into amorphous Si₃N₄, at its (0001) face, is 0.83 eV (19% of the latter layer's calculated gap) under one laboratory's measurement. For Si₃N₄ on the polar faces of Al₀.₂₅Ga₀.₇₅N, the HSE06 barrier for electrons from Al₀.₂₅Ga₀.₇₅N into amorphous Si₃N₄, at its (0001) face, is 0.70 eV (94%) over one laboratory's measurement. At the nitride's K centre (a dangling bond on Si with three N behind it), HSE06 had the neutral's spin on that Si, as measured, at 6 of 6 sites, and the measured negative U at 2 of 6 sites (with no value at 1). The mean of its two levels was 1.22 eV too low (27% of the gap). This is no independent check. "}], "members": [{"member": "0%: a dangling bond on N, backed by three Ga, with GaN", "note": "At mid-gap HSE06 has the charge −1 when bare, and 0 with the passivant.", "HSE06": 4.51, "HISS": 4.58, "r²SCAN": 4.35}, {"member": "25%: a dangling bond on N, backed by three Ga, with Al₀.₂₅Ga₀.₇₅N", "note": "At mid-gap HSE06 has the charge −1 when bare, and 0 with the passivant.", "HSE06": 4.46, "HISS": 4.53, "r²SCAN": 4.28}], "agreement": {"margin": 0.05, "all methods": {"on_each_member's_sign": {"agree": 2, "disagree": 0}, "on_each_pair's_order": {"agree": 0, "disagree": 0, "too_close_to_tell": 1}}, "HISS against HSE06": {"on_each_member's_sign": {"agree": 2, "disagree": 0}, "on_each_pair's_order": {"agree": 0, "disagree": 0, "too_close_to_tell": 1}, "mean_difference": 0.07, "mean_absolute_difference_as_percent_of_the_mean_size": 1.6, "mean_absolute_difference_in_changes_between_members_as_percent_of_their_mean_size": null}, "r²SCAN against HSE06": {"on_each_member's_sign": {"agree": 2, "disagree": 0}, "on_each_pair's_order": {"agree": 0, "disagree": 0, "too_close_to_tell": 1}, "mean_difference": -0.17, "mean_absolute_difference_as_percent_of_the_mean_size": 3.8, "mean_absolute_difference_in_changes_between_members_as_percent_of_their_mean_size": null}}}, {"quantity": "the energy that passivation takes up, in eV, with atoms exchanged with their elements and the Fermi level at mid-gap in the material that each member names", "methods_and_checks": [{"for": ["0%: a dangling bond on N, backed by three Ga, with GaN"], "about": "Plane-wave PAW DFT, with waves that fade out about a cutoff of 510 eV and end at 561, the one k-point (¼, ¼, ¼) and 0.01 eV of Gaussian smearing. The meta-GGA r²SCAN and the screened hybrid HSE06 each relaxed all the atoms, at a fixed lattice. The learned potential PET-MAD proposed the forms. Each defect is in its lowest held charge, and a group such as OH is whole unless a note says otherwise. A layer's band edges are calculated apart, in the same functional on a k-mesh, and lined up by the potential at its inner atoms. They are the bulk material's, and lack a thin layer's confinement, though a monolayer's are those of the lone sheet. A crystal's have r²SCAN's shift from spin–orbit coupling, which nothing else has, and a glass's lie in the tails of its bands. Against 10 measured activation energies of H₂'s reaction with dangling bonds and of the H's loss, with zero-point terms, HSE06 was 0.35 eV off on average (16% of their size). That missed our marks, but beat predicting no change between like cases. The others' mean misses were: HISS 0.36 eV (17%), r²SCAN 0.39 eV (18%). At the Si and Ge of a channel, its barriers counted from H₂ in the gas were on average 0.33 eV too low (21%), and its energies to free an H atom 0.48 eV too high (18%). Some of the measured barriers count from H₂ dissolved in the oxide, which could move that first error by 0.1 eV (6%) either way. Those are all in Si, SiGe, SiC or SiO₂, and no other material's, passivant's or step's energy was checked. r²SCAN's anharmonic X–H stretches were on average 2.6% from 12 measured ones, some of them on free surfaces. That failed our check, as it did no better between like cases than predicting no change. Against 10 measured levels of dangling bonds at Si and SiC under SiO₂, HSE06 was 0.58 eV off on average (28% of the gap). That failed our check, as it did no better between like cases than predicting no change. On Si its +1/0 levels were on average 0.31 eV too low (28%), and its 0/−1 levels 0.13 eV too high (12%). On SiC those of a C adatom over a second-layer C, which may not be the measured centre, were 2.01 eV too high (62%). On the hollow site, which was tried afterwards, its +1/0 level was 0.43 eV too low (13%), and its 0/−1 level 0.92 eV too high (28%). Against 46 measured levels of main-group defects in bulk crystals, placed in the middle of such stacks' channels, HSE06 gave a value for 43, and was 0.13 eV off on average (7% of the gap). That missed our marks, but beat predicting no change between like cases. Against 24 measured levels of transition metals placed likewise, HSE06 was 0.18 eV off on average (13% of the gap). That passed our check. Against 9 measured levels in insulators, which are less surely assigned, HSE06 gave a value for 7, and was 0.54 eV off on average (8% of the insulator's calculated gap), mostly too low. That missed our marks, but beat predicting no change between like cases. Against 36 measured valence offsets at insulators, HSE06 was 0.73 eV off on average (36% of their size), mostly too low. That missed our marks, but beat predicting no change between like cases. HSE06's isotropic hyperfine couplings were a median of 22% from 9 measured ones. That missed our marks, but beat predicting no change between like cases. For Si₃N₄ on the polar faces of GaN, the HSE06 barrier for holes from amorphous Si₃N₄ into GaN, at its (0001) face, is 0.10 eV (23%) over the median of 4 laboratories' measurements, which span 1.6 eV. For Si₃N₄ on the polar faces of GaN, the HSE06 barrier for holes from GaN into amorphous Si₃N₄, at its (000-1) face, is 0.51 eV (11% of the latter layer's calculated gap) under the median of 2 laboratories' measurements. At the nitride's K centre (a dangling bond on Si with three N behind it), HSE06 had the neutral's spin on that Si, as measured, at 6 of 6 sites, and the measured negative U at 2 of 6 sites (with no value at 1). The mean of its two levels was 1.22 eV too low (27% of the gap). This is no independent check. "}, {"for": ["25%: a dangling bond on N, backed by three Ga, with Al₀.₂₅Ga₀.₇₅N"], "about": "Plane-wave PAW DFT, with waves that fade out about a cutoff of 510 eV and end at 561, the one k-point (¼, ¼, ¼) and 0.01 eV of Gaussian smearing. The meta-GGA r²SCAN and the screened hybrid HSE06 each relaxed all the atoms, at a fixed lattice. The learned potential PET-MAD proposed the forms. Each defect is in its lowest held charge, and a group such as OH is whole unless a note says otherwise. A layer's band edges are calculated apart, in the same functional on a k-mesh, and lined up by the potential at its inner atoms. They are the bulk material's, and lack a thin layer's confinement, though a monolayer's are those of the lone sheet. A crystal's have r²SCAN's shift from spin–orbit coupling, which nothing else has, and a glass's lie in the tails of its bands. Against 10 measured activation energies of H₂'s reaction with dangling bonds and of the H's loss, with zero-point terms, HSE06 was 0.35 eV off on average (16% of their size). That missed our marks, but beat predicting no change between like cases. The others' mean misses were: HISS 0.36 eV (17%), r²SCAN 0.39 eV (18%). At the Si and Ge of a channel, its barriers counted from H₂ in the gas were on average 0.33 eV too low (21%), and its energies to free an H atom 0.48 eV too high (18%). Some of the measured barriers count from H₂ dissolved in the oxide, which could move that first error by 0.1 eV (6%) either way. Those are all in Si, SiGe, SiC or SiO₂, and no other material's, passivant's or step's energy was checked. r²SCAN's anharmonic X–H stretches were on average 2.6% from 12 measured ones, some of them on free surfaces. That failed our check, as it did no better between like cases than predicting no change. Against 10 measured levels of dangling bonds at Si and SiC under SiO₂, HSE06 was 0.58 eV off on average (28% of the gap). That failed our check, as it did no better between like cases than predicting no change. On Si its +1/0 levels were on average 0.31 eV too low (28%), and its 0/−1 levels 0.13 eV too high (12%). On SiC those of a C adatom over a second-layer C, which may not be the measured centre, were 2.01 eV too high (62%). On the hollow site, which was tried afterwards, its +1/0 level was 0.43 eV too low (13%), and its 0/−1 level 0.92 eV too high (28%). Against 46 measured levels of main-group defects in bulk crystals, placed in the middle of such stacks' channels, HSE06 gave a value for 43, and was 0.13 eV off on average (7% of the gap). That missed our marks, but beat predicting no change between like cases. Against 24 measured levels of transition metals placed likewise, HSE06 was 0.18 eV off on average (13% of the gap). That passed our check. Against 9 measured levels in insulators, which are less surely assigned, HSE06 gave a value for 7, and was 0.54 eV off on average (8% of the insulator's calculated gap), mostly too low. That missed our marks, but beat predicting no change between like cases. Against 36 measured valence offsets at insulators, HSE06 was 0.73 eV off on average (36% of their size), mostly too low. That missed our marks, but beat predicting no change between like cases. HSE06's isotropic hyperfine couplings were a median of 22% from 9 measured ones. That missed our marks, but beat predicting no change between like cases. For Si₃N₄ on the polar faces of Al₀.₂₅Ga₀.₇₅N, the HSE06 barrier for holes from Al₀.₂₅Ga₀.₇₅N into amorphous Si₃N₄, at its (0001) face, is 0.83 eV (19% of the latter layer's calculated gap) under one laboratory's measurement. For Si₃N₄ on the polar faces of Al₀.₂₅Ga₀.₇₅N, the HSE06 barrier for electrons from Al₀.₂₅Ga₀.₇₅N into amorphous Si₃N₄, at its (0001) face, is 0.70 eV (94%) over one laboratory's measurement. At the nitride's K centre (a dangling bond on Si with three N behind it), HSE06 had the neutral's spin on that Si, as measured, at 6 of 6 sites, and the measured negative U at 2 of 6 sites (with no value at 1). The mean of its two levels was 1.22 eV too low (27% of the gap). This is no independent check. "}], "members": [{"member": "0%: a dangling bond on N, backed by three Ga, with GaN", "note": "At mid-gap HSE06 has the charge −1 when bare, and 0 with the passivant.", "HSE06": -2.25, "HISS": -2.32, "r²SCAN": -2.02}, {"member": "25%: a dangling bond on N, backed by three Ga, with Al₀.₂₅Ga₀.₇₅N", "note": "At mid-gap HSE06 has the charge −1 when bare, and 0 with the passivant.", "HSE06": -2.19, "HISS": -2.27, "r²SCAN": -1.94}], "agreement": {"margin": 0.05, "all methods": {"on_each_member's_sign": {"agree": 2, "disagree": 0}, "on_each_pair's_order": {"agree": 0, "disagree": 0, "too_close_to_tell": 1}}, "HISS against HSE06": {"on_each_member's_sign": {"agree": 2, "disagree": 0}, "on_each_pair's_order": {"agree": 0, "disagree": 0, "too_close_to_tell": 1}, "mean_difference": -0.075, "mean_absolute_difference_as_percent_of_the_mean_size": 3.4, "mean_absolute_difference_in_changes_between_members_as_percent_of_their_mean_size": 16.7}, "r²SCAN against HSE06": {"on_each_member's_sign": {"agree": 2, "disagree": 0}, "on_each_pair's_order": {"agree": 1, "disagree": 0}, "mean_difference": 0.24, "mean_absolute_difference_as_percent_of_the_mean_size": 10.8, "mean_absolute_difference_in_changes_between_members_as_percent_of_their_mean_size": 33.3}}}]}